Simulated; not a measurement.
{"material": "AuGa₂ on ZnS(110)", "family": "semiconductors under one contact", "design": {"semiconductor": "ZnS", "face": "(110)", "contact": "AuGa2"}, "name": "AuGa₂ on ZnS(110)", "semiconductor": "ZnS", "semiconductor_face": "(110)", "contact": "AuGa2", "contact_structure": "fluorite type", "contact_space_group": "Fm-3m", "spin": "none, so any magnetic order is left out", "terminating_element": null, "segregated_element": null, "method": "Periodic cells of alternating semiconductor and contact, each with two interfaces and its own orientation of the contact, which takes the strain. The learned potential PET-MAD chose each cell's endings and arrangement. Our DFT code then relaxed all but the semiconductor's middle in r²SCAN (PAW, 480 eV). A barrier joins r²SCAN's Fermi level to the bulk's HSE06 band edges through the electrostatic potential in that middle, with spin–orbit coupling in the valence edge. It and the interface energy are means of the cell's two interfaces. The interface energy is against the bulk semiconductor and the strained contact, whose strain energy is the learned potential's, at the chemical potentials given, which are in the middle of any range that is left free, and against the pure element for any added atoms. That with no reservoir has each cell at the potentials that favour it least, of those that the two crystals allow. A relaxation has settled once its forces are under 0.12 eV/Å and the next step promises under 0.03 eV, or once they are under 0.35 eV/Å and two steps have gained under 0.03 eV.", "check_against_measurements": {"summary": "The calculated electron barriers were compared with 84 published values, for cleanly laid metals and a few silicides on 16 semiconductors, and their difference between two semiconductors under one contact was 0.42 eV off (root mean square), or 0.38 eV without two partly finished cases. Diamond, SiC, GaN and ZnO were then set aside, as their barriers had been 0.6 to 1.2 eV off in separate checks of changing the contact, and on the other eleven it was 0.30 eV off, against 0.58 eV for predicting none, with barriers that were 0.16 eV too low on average, and nearly 0.4 eV on ZnS, ZnTe and CdTe. The difference between two contacts on one III–V crystal was worse than predicting none, and so was that between two nitrides or other such compounds on Si or Ge. On Ge, counting a later comparison, six of the seven contacts that were calculated under 0.35 eV measure 0.49 to 0.60. The ordered alloys, InAs, GaSb, AlSb, AlP, BP, BAs, BeTe, CdSe, the polar faces of CdS, compound contacts on any of these but Si and Ge, hole barriers, interface energies and the effect of changing the face are unchecked.", "properties": {"electron barrier": {"bar": "missed, with an error in a change of 0.42 eV, against a bar of 0.40 and 1.50 for predicting no change, once two partly finished cases are counted", "least_change_taken_as_resolved": "0.45 eV"}}, "failed": {"a barrier's change between two contacts on one III–V crystal": "an error in a change of 0.22 eV, against a bar of 0.40 and 0.17 for predicting no change", "a barrier's change between two nitrides or other such compounds on Si or Ge": "an error in a change of 0.36 eV, against a bar of 0.40 and 0.26 for predicting no change"}}, "notes": ["every interface is clean and at 0 K; the search lets the outer 3 to 4 Å of each crystal mix, which for a reactive metal can take up most or all of the contact, as that may be only 11 Å thick", "the search is short and can miss the lowest arrangement, and the barriers have no image lowering or band bending", "the k-mesh is shifted to leave out the zone's centre, so states at a band's very edge aren't sampled; a negative barrier means that the Fermi level lies in the band, and its size is rough", "VASP supplied the band edges' small steps from the k-mesh to the true extrema, and the spin–orbit shift"], "caution": "Some of these results are doubtful; see the notes after them.", "electron_barrier_eV": 1.31, "hole_barrier_eV": 2.05, "hse06_band_gap_eV": 3.36, "interface_energy_J_per_m2": 0.71, "interface_energy_with_no_reservoir_J_per_m2": 1.24, "values_are": "means over the cells", "cells_without_a_result": 0, "barrier_standard_error_eV": 0.15, "barrier_standard_error_is": "from the difference between a cell's two interfaces", "chemical_potentials_against_the_elements_eV": {"Zn": -0.98, "S": -0.98, "Au": -0.34, "Ga": -0.17}, "cells": [{"contact_face": "(111)", "contact_strains_percent": [2.0, -0.1], "area_angstrom2": 82.1, "formula": "Au20Ga44S56Zn51", "electron_barrier_eV": 1.28, "hole_barrier_eV": 2.08, "interface_energy_J_per_m2": 0.64, "rough_electron_barriers_at_the_semiconductors_upper_and_lower_faces_from_the_field_in_its_middle_eV": [1.36, 1.2], "k_mesh": [4, 4, 1], "largest_force_eV_per_angstrom": 0.066, "relaxation_settled": true, "thickest_mixed_layer_angstrom": 0.1, "contact_atoms": 64, "contact_atoms_over_3.6_angstrom_from_the_semiconductors": 46, "structure_from_the_learned_potential": {"lattice_angstrom": [[-7.62, 0.0, 0.0], [-3.81, -10.776, 0.0], [-1.672, 2.441, 40.899]], "species": ["Ga", "Au", "Au", "Au", "Au", "Au", "Ga", "Ga", "Ga", "Ga", "Ga", "Ga", "S", "Zn", "Ga", "S", "S", "S", "Zn", "S", "S", "Zn", "Zn", "S", "S", "Zn", "S", "S", "S", "Zn", "Zn", "S", "Zn", "Zn", "Zn", "Zn", "Zn", "Zn", "S", "S", "S", "S", "S", "S", "S", "S", "Zn", "Zn", "Zn", "Zn", "S", "S", "S", "S", "Zn", "Zn", "Zn", "Zn", "S", "S", "S", "S", "Zn", "Zn", "Zn", "Zn", "S", "S", "S", "S", "Zn", "Zn", "Zn", "Zn", "S", "S", "S", "S", "Zn", "Zn", "Zn", "Zn", "S", "S", "S", "S", "Zn", "Zn", "Zn", "Zn", "S", "S", "S", "S", "Zn", "Zn", "Zn", "Zn", "S", "S", "S", "S", "Zn", "Zn", "Zn", "Zn", "Zn", "Zn", "Zn", "Zn", "S", "S", "S", "S", "S", "S", "S", "S", "Zn", "Zn", "Ga", "Ga", "Ga", "Ga", "Ga", "Ga", "Au", "Au", "Au", "Au", "Au", "Ga", "Ga", "Ga", "Ga", "Ga", "Ga", "Ga", "Ga", "Ga", "Ga", "Au", "Au", "Au", "Au", "Au", "Ga", "Ga", "Ga", "Ga", "Ga", "Ga", "Ga", "Ga", "Ga", "Ga", "Au", "Au", "Au", "Au", "Au", "Ga", "Ga", "Ga", "Ga", "Ga", "Ga", "Ga", "Ga", "Ga", "Ga"], "cartesian_positions_angstrom": [[-2.637, -1.491, -17.488], [-4.039, -7.913, -16.621], [-3.9, -3.638, -16.615], [-7.768, -10.173, -16.577], [-7.753, -6.033, -16.002], [-7.835, -1.644, -15.808], [-6.303, -3.709, -15.531], [-6.443, -8.219, -15.546], [-2.797, -5.959, -15.613], [-2.586, -2.313, -14.767], [-7.58, -0.23, -13.725], [-3.699, -0.272, -13.598], [-9.456, -9.642, -13.468], [-7.694, -5.487, -13.49], [-3.702, -5.446, -13.391], [-5.7, -9.445, -13.397], [-5.674, -4.15, -13.227], [-1.919, -3.932, -13.077], [-9.493, -8.27, -11.567], [-7.659, -6.797, -11.535], [-7.605, -1.284, -11.506], [-5.73, -8.109, -11.477], [-5.702, -2.648, -11.417], [-3.767, -6.797, -11.465], [-3.812, -1.281, -11.373], [-1.898, -2.589, -11.229], [-5.721, -4.058, -9.561], [-5.706, -9.408, -9.543], [-9.531, -9.403, -9.531], [-7.622, -5.436, -9.594], [-7.608, 0.026, -9.545], [-1.89, -4.061, -9.46], [-3.802, -5.394, -9.542], [-3.82, 0.052, -9.467], [-5.716, -2.709, -7.632], [-5.709, -8.08, -7.615], [-9.525, -8.063, -7.617], [-1.897, -2.693, -7.57], [-7.614, -1.343, -7.65], [-7.612, -6.731, -7.649], [-3.81, -1.351, -7.612], [-3.813, -6.723, -7.632], [-9.526, -9.424, -5.724], [-5.712, -9.433, -5.722], [-5.717, -4.039, -5.723], [-1.902, -4.052, -5.696], [-7.614, -5.396, -5.715], [-3.814, -5.387, -5.705], [-3.813, 0.002, -5.7], [0.005, -0.005, -5.714], [-7.62, -6.735, -3.81], [-3.81, -6.735, -3.81], [-3.81, -1.347, -3.81], [-7.62, -1.347, -3.81], [-5.715, -2.694, -3.81], [-1.905, -2.694, -3.81], [-5.715, -8.082, -3.81], [-9.525, -8.082, -3.81], [-5.715, -4.041, -1.905], [-1.905, -4.041, -1.905], [-5.715, -9.429, -1.905], [-9.525, -9.429, -1.905], [-3.81, 0.0, -1.905], [0.0, 0.0, -1.905], [-3.81, -5.388, -1.905], [-7.62, -5.388, -1.905], [-3.81, -1.347, 0.0], [-7.62, -1.347, 0.0], [-3.81, -6.735, 0.0], [-7.62, -6.735, 0.0], [-5.715, -8.082, 0.0], [-9.525, -8.082, 0.0], [-1.905, -2.694, 0.0], [-5.715, -2.694, 0.0], [-5.715, -9.429, 1.905], [-9.525, -9.429, 1.905], [-1.905, -4.041, 1.905], [-5.715, -4.041, 1.905], [-3.81, -5.388, 1.905], [-7.62, -5.388, 1.905], [0.0, 0.0, 1.905], [-3.81, 0.0, 1.905], [-3.81, -6.735, 3.81], [-7.62, -6.735, 3.81], [-7.62, -1.347, 3.81], [-3.81, -1.347, 3.81], [-1.905, -2.694, 3.81], [-5.715, -2.694, 3.81], [-9.525, -8.082, 3.81], [-5.715, -8.082, 3.81], [-1.911, -4.026, 5.736], [-5.713, -4.034, 5.721], [-9.524, -9.432, 5.735], [-5.717, -9.431, 5.726], [-0.003, 0.0, 5.698], [-3.809, -0.014, 5.723], [-7.624, -5.369, 5.697], [-3.809, -5.385, 5.71], [-7.622, -6.743, 7.577], [-7.625, -1.344, 7.602], [-3.812, -1.355, 7.646], [-3.811, -6.73, 7.625], [-5.725, -8.063, 7.617], [-9.521, -8.064, 7.626], [-5.723, -2.706, 7.642], [-1.901, -2.716, 7.679], [-0.031, 0.082, 9.419], [-3.808, 0.0, 9.547], [-3.829, -5.35, 9.505], [-7.585, -5.514, 9.534], [-5.752, -9.384, 9.563], [-9.517, -9.386, 9.59], [-1.846, -4.119, 9.574], [-5.755, -4.067, 9.54], [-3.789, -1.573, 11.287], [-7.629, -1.165, 11.32], [-3.9, -6.806, 11.357], [-7.6, -6.838, 11.443], [-5.844, -2.691, 11.467], [-1.74, -2.859, 11.546], [-9.531, -8.148, 11.643], [-5.831, -8.408, 11.794], [-11.016, -10.508, 13.275], [-7.118, -3.883, 13.316], [-3.421, -5.93, 13.556], [-3.299, -1.382, 13.575], [-5.808, -9.885, 13.916], [-2.009, -3.763, 14.008], [-9.819, -8.286, 14.154], [-5.809, -1.616, 14.391], [-5.902, -5.776, 14.516], [-8.432, -6.068, 14.938], [-8.228, -10.104, 14.92], [-0.767, -1.627, 14.945], [-4.443, -3.685, 15.028], [-4.682, -7.956, 15.13], [-2.07, -3.947, 16.7], [-5.904, -1.768, 16.965], [-5.867, -10.315, 16.605], [-9.745, -8.227, 16.747], [-5.942, -6.1, 17.066], [-8.489, -6.103, 17.653], [-4.604, -3.926, 17.656], [-0.86, -1.743, 17.549], [-8.381, -10.379, 17.545], [-4.624, -8.262, 17.731], [-3.31, -1.76, 18.473], [-10.937, -10.397, 18.425], [-7.188, -8.262, 18.546], [-3.347, -6.07, 18.513], [-7.197, -3.912, 18.475], [-8.446, -6.081, 20.301], [-4.634, -3.859, 20.284], [-0.807, -1.768, 20.207], [-8.441, -10.474, 20.177], [-4.685, -8.187, 20.317], [-7.216, -8.368, 21.229], [-3.36, -5.948, 21.166], [-7.176, -3.93, 21.13], [-3.248, -1.79, 21.151], [-10.996, -10.371, 21.059], [-1.986, -3.864, 22.137], [-5.856, -1.727, 21.754], [-5.719, -10.394, 22.12], [-9.804, -8.162, 21.743], [-5.914, -6.135, 21.773], [-6.623, -7.787, 24.032], [-3.217, -5.689, 23.872], [-7.042, -3.356, 23.738], [-2.982, -1.537, 23.834], [-11.013, -9.76, 23.861]]}, "structure_relaxed_in_r2scan": {"lattice_angstrom": [[-7.62, 0.0, 0.0], [-3.81, -10.776, 0.0], [-1.626, 2.516, 40.953]], "species": ["Ga", "Au", "Au", "Au", "Au", "Au", "Ga", "Ga", "Ga", "Ga", "Ga", "Ga", "S", "Zn", "Ga", "S", "S", "S", "Zn", "S", "S", "Zn", "Zn", "S", "S", "Zn", "S", "S", "S", "Zn", "Zn", "S", "Zn", "Zn", "Zn", "Zn", "Zn", "Zn", "S", "S", "S", "S", "S", "S", "S", "S", "Zn", "Zn", "Zn", "Zn", "S", "S", "S", "S", "Zn", "Zn", "Zn", "Zn", "S", "S", "S", "S", "Zn", "Zn", "Zn", "Zn", "S", "S", "S", "S", "Zn", "Zn", "Zn", "Zn", "S", "S", "S", "S", "Zn", "Zn", "Zn", "Zn", "S", "S", "S", "S", "Zn", "Zn", "Zn", "Zn", "S", "S", "S", "S", "Zn", "Zn", "Zn", "Zn", "S", "S", "S", "S", "Zn", "Zn", "Zn", "Zn", "Zn", "Zn", "Zn", "Zn", "S", "S", "S", "S", "S", "S", "S", "S", "Zn", "Zn", "Ga", "Ga", "Ga", "Ga", "Ga", "Ga", "Au", "Au", "Au", "Au", "Au", "Ga", "Ga", "Ga", "Ga", "Ga", "Ga", "Ga", "Ga", "Ga", "Ga", "Au", "Au", "Au", "Au", "Au", "Ga", "Ga", "Ga", "Ga", "Ga", "Ga", "Ga", "Ga", "Ga", "Ga", "Au", "Au", "Au", "Au", "Au", "Ga", "Ga", "Ga", "Ga", "Ga", "Ga", "Ga", "Ga", "Ga", "Ga"], "cartesian_positions_angstrom": [[-2.649, -1.515, -17.516], [-4.071, -7.94, -16.639], [-3.925, -3.619, -16.654], [-7.766, -10.193, -16.573], [-7.737, -6.004, -15.978], [-7.813, -1.627, -15.818], [-6.324, -3.721, -15.536], [-6.47, -8.218, -15.514], [-2.832, -5.98, -15.63], [-2.551, -2.3, -14.768], [-7.567, -0.237, -13.721], [-3.708, -0.278, -13.623], [-9.458, -9.639, -13.445], [-7.682, -5.489, -13.476], [-3.672, -5.444, -13.401], [-5.707, -9.44, -13.396], [-5.656, -4.15, -13.219], [-1.892, -3.932, -13.066], [-9.493, -8.268, -11.562], [-7.658, -6.794, -11.515], [-7.599, -1.284, -11.479], [-5.733, -8.104, -11.481], [-5.698, -2.651, -11.414], [-3.766, -6.799, -11.466], [-3.808, -1.286, -11.37], [-1.894, -2.586, -11.224], [-5.716, -4.061, -9.55], [-5.704, -9.406, -9.537], [-9.525, -9.403, -9.515], [-7.621, -5.431, -9.596], [-7.603, 0.03, -9.544], [-1.891, -4.061, -9.452], [-3.8, -5.4, -9.554], [-3.815, 0.049, -9.479], [-5.714, -2.706, -7.638], [-5.708, -8.077, -7.621], [-9.522, -8.058, -7.618], [-1.897, -2.69, -7.575], [-7.613, -1.342, -7.642], [-7.61, -6.729, -7.64], [-3.809, -1.35, -7.609], [-3.811, -6.724, -7.627], [-9.524, -9.422, -5.72], [-5.711, -9.43, -5.719], [-5.715, -4.037, -5.72], [-1.9, -4.051, -5.694], [-7.612, -5.394, -5.724], [-3.813, -5.386, -5.715], [-3.812, 0.004, -5.71], [0.006, -0.003, -5.723], [-7.62, -6.735, -3.81], [-3.81, -6.735, -3.81], [-3.81, -1.347, -3.81], [-7.62, -1.347, -3.81], [-5.715, -2.694, -3.81], [-1.905, -2.694, -3.81], [-5.715, -8.082, -3.81], [-9.525, -8.082, -3.81], [-5.715, -4.041, -1.905], [-1.905, -4.041, -1.905], [-5.715, -9.429, -1.905], [-9.525, -9.429, -1.905], [-3.81, 0.0, -1.905], [0.0, 0.0, -1.905], [-3.81, -5.388, -1.905], [-7.62, -5.388, -1.905], [-3.81, -1.347, 0.0], [-7.62, -1.347, 0.0], [-3.81, -6.735, 0.0], [-7.62, -6.735, 0.0], [-5.715, -8.082, 0.0], [-9.525, -8.082, 0.0], [-1.905, -2.694, 0.0], [-5.715, -2.694, 0.0], [-5.715, -9.429, 1.905], [-9.525, -9.429, 1.905], [-1.905, -4.041, 1.905], [-5.715, -4.041, 1.905], [-3.81, -5.388, 1.905], [-7.62, -5.388, 1.905], [0.0, 0.0, 1.905], [-3.81, 0.0, 1.905], [-3.81, -6.735, 3.81], [-7.62, -6.735, 3.81], [-7.62, -1.347, 3.81], [-3.81, -1.347, 3.81], [-1.905, -2.694, 3.81], [-5.715, -2.694, 3.81], [-9.525, -8.082, 3.81], [-5.715, -8.082, 3.81], [-1.912, -4.028, 5.725], [-5.712, -4.034, 5.713], [-9.524, -9.431, 5.724], [-5.717, -9.429, 5.718], [-0.003, 0.007, 5.699], [-3.808, -0.01, 5.727], [-7.624, -5.362, 5.695], [-3.809, -5.384, 5.715], [-7.622, -6.74, 7.559], [-7.626, -1.345, 7.586], [-3.81, -1.356, 7.636], [-3.811, -6.73, 7.621], [-5.725, -8.06, 7.616], [-9.52, -8.06, 7.621], [-5.723, -2.702, 7.641], [-1.901, -2.714, 7.675], [-0.036, 0.081, 9.408], [-3.801, -0.008, 9.545], [-3.827, -5.351, 9.519], [-7.587, -5.502, 9.517], [-5.754, -9.383, 9.541], [-9.518, -9.397, 9.556], [-1.852, -4.112, 9.554], [-5.751, -4.065, 9.524], [-3.798, -1.577, 11.276], [-7.642, -1.168, 11.299], [-3.908, -6.822, 11.348], [-7.618, -6.834, 11.401], [-5.865, -2.697, 11.461], [-1.742, -2.858, 11.534], [-9.534, -8.167, 11.611], [-5.866, -8.416, 11.797], [-11.017, -10.515, 13.265], [-7.15, -3.949, 13.256], [-3.403, -5.956, 13.56], [-3.324, -1.377, 13.574], [-5.831, -9.884, 13.91], [-2.036, -3.752, 13.966], [-9.803, -8.316, 14.116], [-5.838, -1.708, 14.34], [-5.911, -5.858, 14.485], [-8.446, -6.104, 14.926], [-8.248, -10.151, 14.969], [-0.791, -1.646, 14.954], [-4.433, -3.756, 15.112], [-4.627, -8.014, 15.154], [-2.037, -3.94, 16.647], [-5.884, -1.746, 16.924], [-5.874, -10.28, 16.578], [-9.758, -8.243, 16.712], [-5.902, -6.039, 17.053], [-8.463, -6.125, 17.639], [-4.519, -3.879, 17.728], [-0.835, -1.702, 17.544], [-8.345, -10.378, 17.567], [-4.608, -8.222, 17.766], [-3.251, -1.723, 18.567], [-10.891, -10.38, 18.445], [-7.141, -8.272, 18.605], [-3.3, -6.06, 18.58], [-7.182, -3.905, 18.482], [-8.468, -6.068, 20.306], [-4.635, -3.847, 20.326], [-0.8, -1.748, 20.195], [-8.473, -10.469, 20.169], [-4.704, -8.162, 20.351], [-7.224, -8.398, 21.246], [-3.382, -5.944, 21.246], [-7.192, -3.928, 21.125], [-3.24, -1.765, 21.207], [-11.005, -10.361, 21.07], [-1.983, -3.862, 22.224], [-5.848, -1.724, 21.777], [-5.668, -10.362, 22.275], [-9.814, -8.165, 21.786], [-5.946, -6.144, 21.827], [-6.631, -7.75, 24.072], [-3.164, -5.609, 23.963], [-7.039, -3.29, 23.713], [-3.0, -1.537, 23.827], [-10.99, -9.735, 23.853]]}}, {"contact_face": "(110)", "contact_strains_percent": [2.0, 2.0], "area_angstrom2": 82.1, "formula": "Au22Ga41S56Zn51", "electron_barrier_eV": 1.33, "hole_barrier_eV": 2.03, "interface_energy_J_per_m2": 0.77, "rough_electron_barriers_at_the_semiconductors_upper_and_lower_faces_from_the_field_in_its_middle_eV": [1.62, 1.04], "k_mesh": [4, 4, 1], "largest_force_eV_per_angstrom": 0.064, "relaxation_settled": true, "thickest_mixed_layer_angstrom": 0.2, "contact_atoms": 63, "contact_atoms_over_3.6_angstrom_from_the_semiconductors": 47, "structure_from_the_learned_potential": {"lattice_angstrom": [[7.62, 0.0, 0.0], [0.0, 10.776, 0.0], [-2.566, -0.043, 40.857]], "species": ["Ga", "Au", "Au", "Ga", "Ga", "Ga", "Au", "Ga", "Au", "Au", "Ga", "Au", "Ga", "Au", "Ga", "Zn", "Ga", "Ga", "Ga", "S", "S", "S", "S", "S", "S", "S", "S", "Zn", "Zn", "Zn", "Zn", "Zn", "Zn", "Zn", "Zn", "S", "S", "S", "S", "S", "S", "S", "S", "Zn", "Zn", "Zn", "Zn", "S", "S", "S", "S", "Zn", "Zn", "Zn", "Zn", "S", "S", "S", "S", "Zn", "Zn", "Zn", "Zn", "S", "S", "S", "S", "Zn", "Zn", "Zn", "Zn", "S", "S", "S", "S", "Zn", "Zn", "Zn", "Zn", "S", "S", "S", "S", "Zn", "Zn", "Zn", "Zn", "S", "S", "S", "S", "Zn", "Zn", "Zn", "Zn", "S", "S", "S", "S", "Zn", "Zn", "Zn", "Zn", "Zn", "Zn", "Zn", "S", "Zn", "S", "S", "S", "S", "Zn", "S", "S", "Zn", "Zn", "Zn", "S", "Zn", "S", "S", "Zn", "S", "Ga", "S", "Ga", "Au", "Ga", "Au", "Ga", "Ga", "Ga", "Au", "Au", "Ga", "Au", "Ga", "Ga", "Au", "Ga", "Ga", "Ga", "Au", "Au", "Au", "Ga", "Ga", "Ga", "Ga", "Ga", "Ga", "Au", "Au", "Au", "Ga", "Ga", "Ga", "Ga", "Ga", "Ga", "Au", "Au", "Au", "Ga", "Ga", "Ga", "Ga", "Ga", "Ga"], "cartesian_positions_angstrom": [[3.634, 2.596, -15.685], [5.804, 9.989, -15.219], [1.415, 4.044, -15.174], [3.971, 8.163, -15.155], [6.269, 3.939, -15.052], [7.374, 7.94, -14.805], [1.689, 9.73, -14.766], [0.058, 1.075, -14.62], [2.331, 1.626, -13.75], [5.349, 1.77, -13.869], [3.592, 4.758, -13.647], [5.534, 6.404, -13.967], [3.896, 10.432, -13.505], [2.068, 6.846, -13.869], [0.115, 5.325, -13.32], [5.839, 7.841, -11.754], [1.874, 8.003, -11.671], [5.675, 2.557, -11.594], [1.871, 2.485, -11.531], [0.022, 9.377, -11.522], [3.878, 9.3, -11.42], [7.62, 4.013, -11.306], [3.738, 4.006, -11.291], [5.727, 6.745, -9.6], [5.735, 1.333, -9.55], [1.905, 6.782, -9.577], [1.884, 1.302, -9.495], [7.617, 10.641, -9.608], [3.821, 10.741, -9.57], [3.821, 5.448, -9.48], [7.616, 5.434, -9.447], [5.717, 8.07, -7.665], [5.716, 2.702, -7.624], [1.911, 2.697, -7.599], [1.899, 8.109, -7.632], [3.817, 9.434, -7.644], [7.608, 9.43, -7.627], [3.81, 4.046, -7.622], [7.629, 4.04, -7.604], [5.711, 6.744, -5.74], [5.714, 1.349, -5.732], [1.909, 6.744, -5.739], [1.908, 1.338, -5.718], [-0.004, -0.006, -5.71], [-0.002, 5.399, -5.693], [3.815, -0.011, -5.713], [3.813, 5.389, -5.7], [0.0, 9.429, -3.81], [0.0, 4.041, -3.81], [3.81, 9.429, -3.81], [3.81, 4.041, -3.81], [1.905, 2.694, -3.81], [1.905, 8.082, -3.81], [5.715, 2.694, -3.81], [5.715, 8.082, -3.81], [1.905, 1.347, -1.905], [1.905, 6.735, -1.905], [5.715, 1.347, -1.905], [5.715, 6.735, -1.905], [3.81, 5.388, -1.905], [3.81, 0.0, -1.905], [7.62, 5.388, -1.905], [7.62, 0.0, -1.905], [3.81, 4.041, 0.0], [3.81, 9.429, 0.0], [0.0, 4.041, 0.0], [0.0, 9.429, 0.0], [5.715, 8.082, 0.0], [5.715, 2.694, 0.0], [1.905, 8.082, 0.0], [1.905, 2.694, 0.0], [5.715, 6.735, 1.905], [5.715, 1.347, 1.905], [1.905, 6.735, 1.905], [1.905, 1.347, 1.905], [0.0, 0.0, 1.905], [0.0, 5.388, 1.905], [3.81, 0.0, 1.905], [3.81, 5.388, 1.905], [0.0, 9.429, 3.81], [0.0, 4.041, 3.81], [3.81, 9.429, 3.81], [3.81, 4.041, 3.81], [1.905, 2.694, 3.81], [1.905, 8.082, 3.81], [5.715, 2.694, 3.81], [5.715, 8.082, 3.81], [1.904, 1.344, 5.715], [1.904, 6.74, 5.723], [5.716, 1.349, 5.71], [5.714, 6.73, 5.718], [3.805, 5.386, 5.715], [3.811, 0.004, 5.704], [0.004, 5.386, 5.721], [-0.002, 0.0, 5.713], [3.816, 9.428, 7.601], [3.798, 4.026, 7.618], [7.609, 9.432, 7.622], [0.011, 4.045, 7.633], [5.728, 2.705, 7.605], [1.9, 8.09, 7.633], [1.89, 2.673, 7.632], [5.717, 8.067, 7.634], [3.828, 10.807, 9.475], [3.784, 5.422, 9.484], [7.591, 10.752, 9.544], [5.73, 6.68, 9.516], [0.031, 5.325, 9.604], [5.723, 1.389, 9.529], [1.891, 6.755, 9.548], [1.888, 1.327, 9.555], [3.864, 9.353, 11.304], [5.799, 2.912, 11.318], [7.553, 9.321, 11.424], [3.76, 4.097, 11.414], [1.816, 2.764, 11.404], [1.913, 8.087, 11.463], [5.687, 7.889, 11.49], [0.041, 4.181, 11.596], [3.92, 10.728, 13.098], [5.747, 1.466, 13.16], [1.904, 1.174, 13.237], [7.54, 10.701, 13.28], [5.547, 6.631, 13.487], [3.614, 5.182, 13.518], [2.176, 7.116, 13.583], [4.129, 7.956, 14.842], [0.199, 6.932, 15.231], [5.117, 2.3, 15.282], [2.866, 3.527, 15.254], [0.503, 4.434, 15.365], [7.431, 9.499, 15.456], [2.684, 0.904, 15.494], [4.91, 10.284, 15.507], [6.484, 3.43, 17.122], [6.364, 6.266, 17.203], [3.877, 7.126, 17.291], [1.366, 7.936, 17.304], [6.376, 0.714, 17.329], [1.254, 10.64, 17.364], [1.369, 2.523, 17.268], [4.058, 4.566, 17.284], [3.673, 9.671, 17.682], [0.015, 7.069, 19.399], [2.661, 3.552, 19.297], [5.136, 10.73, 19.546], [5.149, 7.997, 19.503], [0.103, 4.431, 19.253], [2.624, 0.898, 19.439], [-0.029, 9.73, 19.46], [2.557, 6.199, 19.42], [5.161, 2.602, 19.312], [3.797, 7.07, 21.617], [6.46, 3.549, 21.4], [1.335, 10.714, 21.507], [1.366, 8.039, 21.466], [3.99, 4.459, 21.395], [6.486, 0.915, 21.558], [3.835, 9.762, 21.597], [6.378, 6.221, 21.552], [1.314, 2.63, 21.396], [0.152, 7.14, 23.634], [2.673, 3.56, 23.407], [5.176, 10.824, 23.629], [5.233, 8.066, 23.53], [0.12, 4.555, 23.48], [2.583, 0.808, 23.65], [0.057, 9.823, 23.599], [2.703, 6.188, 23.934], [5.243, 2.734, 23.633]]}, "structure_relaxed_in_r2scan": {"lattice_angstrom": [[7.62, 0.0, 0.0], [0.0, 10.776, 0.0], [-2.582, -0.005, 40.896]], "species": ["Ga", "Au", "Au", "Ga", "Ga", "Ga", "Au", "Ga", "Au", "Au", "Ga", "Au", "Ga", "Au", "Ga", "Zn", "Ga", "Ga", "Ga", "S", "S", "S", "S", "S", "S", "S", "S", "Zn", "Zn", "Zn", "Zn", "Zn", "Zn", "Zn", "Zn", "S", "S", "S", "S", "S", "S", "S", "S", "Zn", "Zn", "Zn", "Zn", "S", "S", "S", "S", "Zn", "Zn", "Zn", "Zn", "S", "S", "S", "S", "Zn", "Zn", "Zn", "Zn", "S", "S", "S", "S", "Zn", "Zn", "Zn", "Zn", "S", "S", "S", "S", "Zn", "Zn", "Zn", "Zn", "S", "S", "S", "S", "Zn", "Zn", "Zn", "Zn", "S", "S", "S", "S", "Zn", "Zn", "Zn", "Zn", "S", "S", "S", "S", "Zn", "Zn", "Zn", "Zn", "Zn", "Zn", "Zn", "S", "Zn", "S", "S", "S", "S", "Zn", "S", "S", "Zn", "Zn", "Zn", "S", "Zn", "S", "S", "Zn", "S", "Ga", "S", "Ga", "Au", "Ga", "Au", "Ga", "Ga", "Ga", "Au", "Au", "Ga", "Au", "Ga", "Ga", "Au", "Ga", "Ga", "Ga", "Au", "Au", "Au", "Ga", "Ga", "Ga", "Ga", "Ga", "Ga", "Au", "Au", "Au", "Ga", "Ga", "Ga", "Ga", "Ga", "Ga", "Au", "Au", "Au", "Ga", "Ga", "Ga", "Ga", "Ga", "Ga"], "cartesian_positions_angstrom": [[3.66, 2.628, -15.648], [5.821, 9.95, -15.217], [1.403, 3.957, -15.197], [3.965, 8.179, -15.236], [6.28, 3.93, -15.035], [7.389, 7.936, -14.833], [1.702, 9.698, -14.73], [0.062, 1.03, -14.642], [2.327, 1.574, -13.747], [5.374, 1.73, -13.88], [3.559, 4.819, -13.634], [5.524, 6.422, -13.96], [3.921, 10.414, -13.512], [2.1, 6.915, -13.811], [0.143, 5.352, -13.348], [5.835, 7.824, -11.759], [1.858, 8.015, -11.606], [5.65, 2.577, -11.616], [1.858, 2.475, -11.546], [0.01, 9.38, -11.507], [3.868, 9.287, -11.402], [7.612, 4.023, -11.322], [3.725, 4.019, -11.301], [5.724, 6.75, -9.584], [5.73, 1.344, -9.565], [1.901, 6.782, -9.544], [1.881, 1.3, -9.495], [7.606, 10.647, -9.602], [3.823, 10.748, -9.571], [3.822, 5.453, -9.481], [7.609, 5.431, -9.455], [5.715, 8.074, -7.664], [5.714, 2.7, -7.634], [1.909, 2.694, -7.606], [1.9, 8.12, -7.618], [3.819, 9.442, -7.635], [7.605, 9.436, -7.613], [3.807, 4.046, -7.618], [7.626, 4.039, -7.601], [5.712, 6.744, -5.733], [5.713, 1.354, -5.726], [1.907, 6.743, -5.729], [1.907, 1.341, -5.711], [-0.005, 0.004, -5.71], [-0.003, 5.4, -5.699], [3.815, -0.002, -5.714], [3.813, 5.392, -5.705], [0.0, 9.429, -3.81], [0.0, 4.041, -3.81], [3.81, 9.429, -3.81], [3.81, 4.041, -3.81], [1.905, 2.694, -3.81], [1.905, 8.082, -3.81], [5.715, 2.694, -3.81], [5.715, 8.082, -3.81], [1.905, 1.347, -1.905], [1.905, 6.735, -1.905], [5.715, 1.347, -1.905], [5.715, 6.735, -1.905], [3.81, 5.388, -1.905], [3.81, 0.0, -1.905], [7.62, 5.388, -1.905], [7.62, 0.0, -1.905], [3.81, 4.041, 0.0], [3.81, 9.429, 0.0], [0.0, 4.041, 0.0], [0.0, 9.429, 0.0], [5.715, 8.082, 0.0], [5.715, 2.694, 0.0], [1.905, 8.082, 0.0], [1.905, 2.694, 0.0], [5.715, 6.735, 1.905], [5.715, 1.347, 1.905], [1.905, 6.735, 1.905], [1.905, 1.347, 1.905], [0.0, 0.0, 1.905], [0.0, 5.388, 1.905], [3.81, 0.0, 1.905], [3.81, 5.388, 1.905], [0.0, 9.429, 3.81], [0.0, 4.041, 3.81], [3.81, 9.429, 3.81], [3.81, 4.041, 3.81], [1.905, 2.694, 3.81], [1.905, 8.082, 3.81], [5.715, 2.694, 3.81], [5.715, 8.082, 3.81], [1.905, 1.342, 5.709], [1.906, 6.741, 5.719], [5.717, 1.348, 5.706], [5.715, 6.732, 5.714], [3.807, 5.388, 5.722], [3.813, 0.003, 5.71], [0.005, 5.39, 5.726], [-0.001, -0.0, 5.719], [3.819, 9.428, 7.601], [3.8, 4.027, 7.615], [7.614, 9.43, 7.62], [0.014, 4.046, 7.626], [5.73, 2.71, 7.602], [1.903, 8.091, 7.635], [1.893, 2.677, 7.627], [5.72, 8.069, 7.636], [3.834, 10.816, 9.475], [3.792, 5.419, 9.489], [7.598, 10.756, 9.543], [5.737, 6.674, 9.505], [0.037, 5.324, 9.6], [5.729, 1.39, 9.516], [1.899, 6.748, 9.537], [1.893, 1.329, 9.535], [3.881, 9.354, 11.287], [5.808, 2.898, 11.323], [7.569, 9.311, 11.402], [3.769, 4.081, 11.408], [1.82, 2.753, 11.401], [1.932, 8.087, 11.455], [5.696, 7.889, 11.482], [0.049, 4.174, 11.579], [3.953, 10.716, 13.089], [5.769, 1.448, 13.149], [1.926, 1.145, 13.18], [7.567, 10.691, 13.253], [5.539, 6.647, 13.482], [3.618, 5.183, 13.506], [2.19, 7.124, 13.571], [4.125, 7.972, 14.835], [0.179, 6.947, 15.242], [5.127, 2.253, 15.301], [2.865, 3.544, 15.244], [0.473, 4.428, 15.36], [7.436, 9.529, 15.465], [2.676, 0.947, 15.48], [4.893, 10.293, 15.524], [6.472, 3.446, 17.144], [6.36, 6.25, 17.208], [3.865, 7.118, 17.3], [1.351, 7.939, 17.29], [6.406, 0.741, 17.31], [1.273, 10.64, 17.367], [1.328, 2.519, 17.251], [4.074, 4.566, 17.282], [3.675, 9.661, 17.712], [0.014, 7.076, 19.423], [2.642, 3.558, 19.284], [5.182, 10.756, 19.572], [5.143, 8.025, 19.538], [0.094, 4.446, 19.273], [2.642, 0.91, 19.446], [-0.017, 9.714, 19.456], [2.557, 6.186, 19.428], [5.146, 2.596, 19.316], [3.787, 7.066, 21.647], [6.46, 3.526, 21.412], [1.348, 10.746, 21.503], [1.383, 8.096, 21.468], [3.976, 4.446, 21.422], [6.49, 0.929, 21.631], [3.826, 9.74, 21.595], [6.367, 6.172, 21.541], [1.314, 2.638, 21.399], [0.16, 7.154, 23.549], [2.639, 3.586, 23.429], [5.135, 10.782, 23.619], [5.255, 8.051, 23.557], [0.105, 4.566, 23.514], [2.554, 0.801, 23.727], [0.04, 9.836, 23.628], [2.724, 6.226, 24.02], [5.196, 2.725, 23.65]]}}], "notes_on_the_results": {"notes": ["in cells 1 and 2 the two interfaces together are rich in the semiconductor's anions, as the search could choose among a face's endings and add atoms; a real contact with fewer to draw on could have another barrier", "the search could add or remove atoms at the chemical potentials given, as if from a reservoir, and the interface energy includes what that gained; had the two crystals been their only source, with pure elements left over, the same cells would give 1.24 J/m², or less if those elements reacted in turn", "the calculated gap is 0.2 to 0.4 eV narrower than the measured one"]}, "run_times": ["structure search with the learned potential PET-MAD, 2 runs (170 to 171 atoms): 619 to 864 s each on 16 vCPUs (AMD EPYC).", "r²SCAN relaxation in our DFT code, 2 runs (170 to 171 atoms): 152 to 165 s each on 16 vCPUs (AMD EPYC).", "r²SCAN single point in our DFT code (171 atoms): 567 s on 60 vCPUs (AMD EPYC).", "r²SCAN single point in our DFT code (170 atoms): 135 s on 60 vCPUs (AMD EPYC)."]}